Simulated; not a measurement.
{"subject": "HfS₂ with Cl on 5.56% of the S sites (1.7×10²¹ cm⁻³)", "series": ["Dopants on 5.56% of the S sites of HfS₂ (1.7×10²¹ cm⁻³)", "Cl on S in HfS₂"], "host": {"name": "HfS₂", "space_group": "P-3m1", "conventional_vectors_ang": {"a": [1.815, -3.144, 0.0], "b": [1.815, 3.144, 0.0], "c": [0.0, 0.0, 5.88]}, "about": "Its lattice was relaxed beforehand in our DFT code, with r²SCAN+rVV10. It's the bulk layered crystal, and not a monolayer. Where the cell has several layers, only one holds a dopant.", "conduction_edge_at": "L", "valence_edge_at": "a point 0.17 Å⁻¹ from Γ"}, "cell": {"about": "One neutral dopant in a periodic cell with the undoped lattice, so the dopants form an ordered array, all of them substitutional, with no pairs, clusters or compensating defects. It doesn't show whether so much can be dissolved, or how much of it would be active in a real sample. In particular, one neutral dopant can't form a negative DX centre by taking another's electron.", "formula": "Hf9S17Cl", "nearest_dopants_apart_ang": 8.6, "vectors_ang": [[0.0, 6.288, 5.88], [5.446, 3.144, -5.88], [-5.446, 3.144, -5.88]]}, "structure": {"method": "r²SCAN+rVV10 in VASP 6.6.1 (our patched build), on a k-mesh of 3×3×3, through Γ, with our own optimiser. PBEsol first relaxed 6 starts with no symmetry in a cell of 72 atoms: the dopant on its site, with its neighbours moved out or in, with a bond broken in either of two ways, and shaken. r²SCAN+rVV10 then relaxed the lowest few there, each with the symmetry that it nearly had, and the best once more with no symmetry and a bond stretched. The lowest, and up to three others that might be lower at this concentration, were then relaxed in this cell. A form with less symmetry is taken only if it's lower by about 0.03 eV. In r²SCAN+rVV10, a dopant whose valence differs from the replaced atom's began with a moment, and unless one is given lost it, or was lower without it. A hybrid's own relaxation, which wasn't run, might trap a carrier that this leaves free.", "site": "S site, beside 3 Hf", "point_group": "3m", "keeps_the_site's_symmetry": true, "dopant's_move_ang": 0.01, "bonds_ang": ["Hf 2.681", "Hf 2.681", "Hf 2.681"], "the_replaced_atom's_bonds_ang": ["Hf 2.539", "Hf 2.539", "Hf 2.539"], "atoms_near_the_dopant_ang": ["Cl 0.000 0.000 0.000", "Hf 0.000 -2.200 -1.532", "Hf -1.906 1.100 -1.532", "Hf 1.906 1.100 -1.532", "S -1.799 -1.039 -2.878", "S 1.799 -1.039 -2.878", "S 0.000 2.077 -2.878", "S 3.601 0.008 -0.009", "S -3.601 0.008 -0.009", "S -1.807 3.114 -0.009", "S 1.808 3.114 -0.009", "S 1.793 -3.123 -0.009", "S -1.793 -3.123 -0.009", "S 0.000 2.058 2.978", "S 1.782 -1.029 2.978", "S -1.782 -1.029 2.978"]}, "lattice_strain": {"method": "r²SCAN+rVV10 in VASP 6.6.1 (our patched build): the doped cell's stress, less the undoped cell's and corrected for the plane waves' cutoff and the forces left on its atoms, over the host's stiffness. This is the strain that would free the cell, to first order, averaged over the dopant's orientations. It includes the free carriers' own effect. The bands below are at the undoped lattice, and the gap's further change is the undoped host's under this strain, in r²SCAN+rVV10.", "known_error": "Against measured lattices, for 17 dopants in Si, Ge, diamond, GaAs, GaSb and two oxides, the median error in the strain over the dopants' density was 0.25 Å³, or 9%, with every sign right, which passed our check. In those oxides, Nb's in SrTiO₃ was 1% too large, and Sn's in In₂O₃ 37% too small. It has no layered host.", "mean_linear_strain_percent": -0.054, "by_axis_percent": {"across c": -0.296, "along c": 0.431}, "linear_strain_over_the_dopants'_density_ang3": -0.33, "gap's_further_change_eV": -0.001}, "bands": {"method": "Each method is a self-consistent run in VASP 6.6.1 (our patched build) on the structure above, with a Gaussian smearing of 0.08 eV and no spin–orbit coupling. Our own script unfolds its orbitals by projecting them on the host's Bloch states. A doped cell's band edge is where most of the weight of the host's edge state has gone, so the dopant's own states may lie in the gap beyond it. Where the dopant splits degenerate states, an edge or valley is the mean of those that fold onto one k-point of the cell. Changes are from the same cell with no dopant, and an edge's own shift is against the mean potential at the cores of the host's atoms beyond the dopant's neighbours. A share on an atom is that of the weight within all the atoms' spheres. Carriers count as free where over half of their orbital (or 35%, if that gives a whole number of them) lies on the host's few states nearest the edge, or nearly all on its nearest dozen, and the edge itself holds some. Two filled orbitals that share one such state evenly count as one. The plane waves reach 330 eV, with the PAW files Cl_GW, Hf_pv and S_GW. The undoped host's Fermi surface for that many carriers comes from fine k-meshes of its primitive cell, in the same method, at 0 K, and gives the rigid bands' values. The unfolded band's shift and slope at 4 pairs of k-points then give the values with the dopant, and those with the same carriers in a uniform background in its place. Those points lie away from the array's Bragg planes, on HSE06's surface for the nearest of 0.5, 1, 2 or 3 carriers in the cell. An ordered array also slows an orbital just by mixing in the host's states that it folds nearby, as a random alloy wouldn't. So the slope is divided by that which the same mixture of up to 14 of the nearest would have in the rigid bands. The Fermi level and the edges keep the array's repulsion between those states, except among nearly level ones, whose mean is taken. The optical mass is ne²/ε₀ωp², with ωp unscreened, so a measured plasma edge lies lower by about √ε∞. It has no enhancement by phonons. None of these functionals has the carriers' dynamical screening, which narrows a real doped crystal's gap, and only the hybrid has part of their exchange. The array folds host states near the conduction edge onto each other, and the dopant's self-consistent potential mixes them. The scattering potential is the root-mean-square matrix element between those that first become nearly level, about 0.17 eV from the edge and 0.76 Å⁻¹ apart, times the cell's volume. Where a second band is nearly level at the same wavevector, the mean includes the element with it too, which may be zero by symmetry. In the Born approximation the rate of scattering between them goes as its square. It isn't a mobility, and says nothing of scattering between other states. It's left out where the dopant mixes them strongly with further levels.", "known_error": "The masses missed our check against measured plasma energies: for 10 pairs of host and dopant, HSE06's median error was 32%, and the meta-GGAs' 19 to 34%. In HSE06, Mo in In₂O₃ got no mass, and counts as a miss. P in Ge was within 1%, Sn in In₂O₃ about 10% too light, C in GaAs 45% too heavy, and Nb in SrTiO₃ 65% too light. Two labs' masses for Al in ZnO themselves differ by a factor of 1.8. The rise of the absorption edge, or of the Fermi level over the valence edge, missed our check: for 10 donors in oxides and GaN, HSE06's was always above the measured one, by a median of 0.24 eV, or 82%, and the meta-GGAs' by 0.23 to 0.29 eV. It had the right order in 39 of the 41 pairs of one lab's samples that differ by over 0.05 eV. The gap's narrowing by carriers missed our check: for Si in β-Ga₂O₃ and Zn in GaAs, HSE06 gave only about 12% of that inferred from measurements, and the meta-GGAs about 5%. In our tests on F in ZnO and Al in Si, a cutoff of 620 eV with finer grids moved the meta-GGAs' change of gap, Fermi level and mass by at most 1%. For Al in 54 atoms of Si, a finer k-mesh moved HSE06's by 3%, 1% and under 1%. The array's shape matters. For 147 dopants in two shapes of cell, scaled to one concentration, r²SCAN's change of gap differed by a median of 0.012 eV (28% of it), and for one in ten by over 0.04 eV, or more than its own size. Between two shapes of cell, for 120 donors and acceptors in r²SCAN, the dopant's effect on the Fermi level differed by a median of 0.006 eV (2% of its depth), and for one in ten by over 0.04 eV (9%). Its effect on the mass differed by under 4% of the mass for nine in ten.", "HSE06, a screened hybrid": {"k_mesh": "2×2×2, shifted off Γ", "spin": "It was run without spin.", "outcome": "Each dopant gives 1 free electron to the host's conduction band, or 1.7×10²¹ cm⁻³.", "undoped_gap_eV": 1.851, "gap_change_eV": 0.089, "conduction_edge": {"shift_eV": -0.065, "weight_kept_percent": 97, "on_the_dopant_percent": 0.4}, "valence_edge": {"shift_eV": -0.154, "weight_kept_percent": 90, "on_the_dopant_percent": 1.4}, "free_electrons": {"with_the_dopant": {"optical_mass_in_electron_masses": 0.712, "unscreened_plasma_energy_eV": 1.79}, "undoped_in_a_uniform_background": {"gap_change_eV": -0.016, "fermi_level_above_the_conduction_edge_eV": 0.185, "optical_mass_in_electron_masses": 0.664, "unscreened_plasma_energy_eV": 1.85}, "undoped_with_rigid_bands": {"fermi_level_above_the_conduction_edge_eV": 0.187, "optical_mass_in_electron_masses": 0.679, "optical_mass_by_axis": {"across c": 0.465, "along c": 8.7}, "unscreened_plasma_energy_eV": 1.83, "states_at_the_fermi_level_per_eV_cm3": 1.5e+22}}, "band_at_the_fermi_surface": {"slope_over_the_undoped_band's": 0.95, "at_each_pair_of_k_points": [0.96, 0.95, 0.96, 0.95], "with_only_the_seven_nearest_put_down_to_the_array": 0.95, "with_the_array's_own_slowing": 0.94, "weight_kept_percent": 96, "on_the_dopant_percent": 0.8, "mostly_in_its_shell": "p", "on_the_replaced_atom_when_undoped_percent": 1.4}, "scattering_potential_for_electrons_eV_ang3": 20.0, "notes": ["It's given no Fermi level with the dopant, since in such layered cells the sampled k-points often disagree with the cell's own k-mesh. Its mass rests on the same points, and so is uncertain."]}, "r²SCAN, a meta-GGA": {"k_mesh": "6×6×6, shifted off Γ", "spin": "It was started with a moment, and lost it.", "outcome": "Each dopant gives 1 free electron to the host's conduction band, or 1.7×10²¹ cm⁻³.", "undoped_gap_eV": 1.388, "gap_change_eV": 0.124, "conduction_edge": {"shift_eV": -0.02, "weight_kept_percent": 97, "on_the_dopant_percent": 0.4}, "valence_edge": {"shift_eV": -0.144, "weight_kept_percent": 90, "on_the_dopant_percent": 1.4}, "free_electrons": {"with_the_dopant": {"optical_mass_in_electron_masses": 0.773, "unscreened_plasma_energy_eV": 1.72}, "undoped_in_a_uniform_background": {"gap_change_eV": 0.029, "fermi_level_above_the_conduction_edge_eV": 0.185, "optical_mass_in_electron_masses": 0.718, "unscreened_plasma_energy_eV": 1.78}, "undoped_with_rigid_bands": {"fermi_level_above_the_conduction_edge_eV": 0.186, "optical_mass_in_electron_masses": 0.719, "optical_mass_by_axis": {"across c": 0.495, "along c": 7.5}, "unscreened_plasma_energy_eV": 1.78, "states_at_the_fermi_level_per_eV_cm3": 1.6e+22}, "rigid_bands'_change_with_spin_orbit_coupling": {"fermi_level's_depth_eV": 0.0, "optical_mass_percent": 0}}, "band_at_the_fermi_surface": {"slope_over_the_undoped_band's": 0.93, "at_each_pair_of_k_points": [0.93, 0.93, 0.93, 0.93], "with_only_the_seven_nearest_put_down_to_the_array": 0.93, "with_the_array's_own_slowing": 0.92, "weight_kept_percent": 96, "on_the_dopant_percent": 0.8, "mostly_in_its_shell": "p", "on_the_replaced_atom_when_undoped_percent": 1.4}, "scattering_potential_for_electrons_eV_ang3": 17.0, "notes": ["It's given no Fermi level with the dopant, since in such layered cells the sampled k-points often disagree with the cell's own k-mesh. Its mass rests on the same points, and so is uncertain."]}, "TASK, a meta-GGA made for band gaps": {"k_mesh": "6×6×6, shifted off Γ", "spin": "It was started with a moment, and lost it.", "outcome": "Each dopant gives 1 free electron to the host's conduction band, or 1.7×10²¹ cm⁻³.", "undoped_gap_eV": 1.941, "gap_change_eV": 0.104, "conduction_edge": {"shift_eV": -0.04, "weight_kept_percent": 97, "on_the_dopant_percent": 0.5}, "valence_edge": {"shift_eV": -0.144, "weight_kept_percent": 90, "on_the_dopant_percent": 1.2}, "free_electrons": {"with_the_dopant": {"optical_mass_in_electron_masses": 0.784, "unscreened_plasma_energy_eV": 1.71}, "undoped_in_a_uniform_background": {"gap_change_eV": 0.007, "fermi_level_above_the_conduction_edge_eV": 0.189, "optical_mass_in_electron_masses": 0.725, "unscreened_plasma_energy_eV": 1.77}, "undoped_with_rigid_bands": {"fermi_level_above_the_conduction_edge_eV": 0.189, "optical_mass_in_electron_masses": 0.731, "optical_mass_by_axis": {"across c": 0.504, "along c": 7.52}, "unscreened_plasma_energy_eV": 1.77, "states_at_the_fermi_level_per_eV_cm3": 1.6e+22}}, "band_at_the_fermi_surface": {"slope_over_the_undoped_band's": 0.93, "at_each_pair_of_k_points": [0.94, 0.94, 0.94, 0.93], "with_only_the_seven_nearest_put_down_to_the_array": 0.93, "with_the_array's_own_slowing": 0.92, "weight_kept_percent": 96, "on_the_dopant_percent": 0.8, "mostly_in_its_shell": "p", "on_the_replaced_atom_when_undoped_percent": 1.4}, "scattering_potential_for_electrons_eV_ang3": 18.0, "notes": ["It's given no Fermi level with the dopant, since in such layered cells the sampled k-points often disagree with the cell's own k-mesh. Its mass rests on the same points, and so is uncertain."]}, "LAK, a meta-GGA made for gaps and bonding": {"k_mesh": "6×6×6, shifted off Γ", "spin": "It was started with a moment, and lost it.", "outcome": "Each dopant gives 1 free electron to the host's conduction band, or 1.7×10²¹ cm⁻³.", "undoped_gap_eV": 1.619, "gap_change_eV": 0.122, "conduction_edge": {"shift_eV": -0.021, "weight_kept_percent": 97, "on_the_dopant_percent": 0.4}, "valence_edge": {"shift_eV": -0.143, "weight_kept_percent": 90, "on_the_dopant_percent": 1.3}, "free_electrons": {"with_the_dopant": {"optical_mass_in_electron_masses": 0.807, "unscreened_plasma_energy_eV": 1.68}, "undoped_in_a_uniform_background": {"gap_change_eV": 0.033, "fermi_level_above_the_conduction_edge_eV": 0.179, "optical_mass_in_electron_masses": 0.749, "unscreened_plasma_energy_eV": 1.75}, "undoped_with_rigid_bands": {"fermi_level_above_the_conduction_edge_eV": 0.179, "optical_mass_in_electron_masses": 0.75, "optical_mass_by_axis": {"across c": 0.516, "along c": 8.08}, "unscreened_plasma_energy_eV": 1.74, "states_at_the_fermi_level_per_eV_cm3": 1.6e+22}}, "band_at_the_fermi_surface": {"slope_over_the_undoped_band's": 0.93, "at_each_pair_of_k_points": [0.93, 0.93, 0.93, 0.93], "with_only_the_seven_nearest_put_down_to_the_array": 0.92, "with_the_array's_own_slowing": 0.92, "weight_kept_percent": 96, "on_the_dopant_percent": 0.8, "mostly_in_its_shell": "p", "on_the_replaced_atom_when_undoped_percent": 1.4}, "scattering_potential_for_electrons_eV_ang3": 18.0, "notes": ["It's given no Fermi level with the dopant, since in such layered cells the sampled k-points often disagree with the cell's own k-mesh. Its mass rests on the same points, and so is uncertain."]}, "agreement": "The methods agree on the number of free carriers. At the undoped lattice the gap widens in HSE06, r²SCAN, TASK and LAK. Against the rigid bands', the optical mass changes by no more than 8% in HSE06, r²SCAN, TASK and LAK."}, "run_times": ["PBEsol relaxation of a doped cell in VASP, 6 runs (72 atoms): 777 to 1,525 s each on 8 vCPUs (AMD EPYC).", "r²SCAN+rVV10 relaxation of a doped cell in VASP, 2 runs (72 atoms): 1,365 to 3,342 s each on 32 vCPUs (AMD EPYC).", "r²SCAN+rVV10 relaxation of a doped cell in VASP (27 atoms): 408 s on 8 vCPUs (AMD EPYC).", "r²SCAN bands of the doped cell in VASP (27 atoms): 489 s on 16 vCPUs (AMD EPYC).", "r²SCAN+rVV10 relaxation of a doped cell in VASP (27 atoms): 185 s on 16 vCPUs (AMD EPYC).", "r²SCAN+rVV10 stress of the doped cell in VASP (27 atoms): 1,370 s on 16 vCPUs (Intel Xeon).", "r²SCAN+rVV10 stress of the undoped cell in VASP (27 atoms): 596 s on 16 vCPUs (Intel Xeon).", "r²SCAN bands of the doped cell in VASP (27 atoms): 604 s on 32 vCPUs (AMD EPYC).", "r²SCAN bands of the undoped cell in VASP (27 atoms): 226 s on 32 vCPUs (Intel Xeon).", "r²SCAN bands of the undoped cell with carriers in a uniform background in VASP (27 atoms): 251 s on 32 vCPUs (AMD EPYC).", "TASK bands of the doped cell in VASP (27 atoms): 415 s on 32 vCPUs (AMD EPYC).", "TASK bands of the undoped cell in VASP (27 atoms): 229 s on 32 vCPUs (AMD EPYC).", "TASK bands of the undoped cell with carriers in a uniform background in VASP (27 atoms): 221 s on 32 vCPUs (AMD EPYC).", "LAK bands of the doped cell in VASP (27 atoms): 586 s on 32 vCPUs (AMD EPYC).", "LAK bands of the undoped cell in VASP (27 atoms): 255 s on 32 vCPUs (AMD EPYC).", "LAK bands of the undoped cell with carriers in a uniform background in VASP (27 atoms): 203 s on 32 vCPUs (Intel Xeon).", "HSE06 bands of the doped cell in VASP (27 atoms): 545 s on 32 vCPUs (AMD EPYC).", "HSE06 bands of the undoped cell in VASP (27 atoms): 306 s on 32 vCPUs (Intel Xeon).", "HSE06 bands of the undoped cell with carriers in a uniform background in VASP (27 atoms): 778 s on 32 vCPUs (AMD EPYC)."]}